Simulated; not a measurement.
{"formula": "YPO4", "space_group": "P2_1/c", "property": "Seebeck coefficient against doping and temperature", "of": {"carriers": "holes"}, "method": {"name": "Boltzmann equation at a constant relaxation time, on r²SCAN's bands with spin–orbit coupling", "program": "The DFT code and BoltzTraP2 26.3.1", "known_error": "In our only tests with gaps over 1 eV in r²SCAN, on three oxides and TiCoSb, whose gaps reach 2.2 eV, it fell short of all 14 measured coefficients, typically by a third."}, "notes": ["BoltzTraP2 interpolated the bands from 200 k-points that symmetry leaves distinct, and misses further points near the edges by about 2 meV.", "Each mass is that of one parabolic band with as many holes and the same conductivity or Seebeck coefficient.", "The values without an axis are for grains of all orientations side by side. In so low a symmetry the axes are the conductivity's principal ones, which are found anew at each doping and temperature.", "While one sign of carrier conducts, the coefficient depends on how the relaxation time changes with energy, and not on its length. The second set of values has scattering in proportion to the density of states, which in doped crystals missed measurements by more, nearly always falling short, and sometimes had the wrong sign.", "Doping only moves the Fermi level in the static crystal's bands, which is crude at 10²¹ per cm³. Phonon drag and polarons are left out, and whether the crystal can be so doped or so heated isn't calculated.", "The remaining notes are on the crystal's structure and ground state.", "The gap in r²SCAN is typically 20 to 30% too narrow, by our tests."], "caution": "Some of these results are doubtful; see the notes after them.", "values": {"net_doping_per_cm3": [1e+18, 1e+19, 1e+20, 1e+21], "seebeck_coefficient_microvolt_per_K": {"300 K": [732, 533, 336, 141], "600 K": [789, 590, 392, 194], "900 K": [819, 620, 422, 223]}, "seebeck_coefficient_with_scattering_by_density_of_states_microvolt_per_K": {"300 K": [692, 494, 298, 118], "600 K": [764, 565, 367, 172], "900 K": [799, 601, 402, 204]}, "seebeck_coefficient_by_axis_microvolt_per_K": {"best conducting": {"300 K": [726, 528, 330, 136], "600 K": [776, 578, 379, 179], "900 K": [803, 604, 406, 206]}, "second": {"300 K": [754, 555, 356, 151], "600 K": [812, 614, 416, 219], "900 K": [843, 645, 446, 248]}, "third": {"300 K": [718, 520, 324, 148], "600 K": [800, 602, 404, 210], "900 K": [836, 637, 439, 242]}}, "conductivity_over_relaxation_time_1e18_per_ohm_m_s": {"300 K": [0.0054, 0.054, 0.54, 4.8], "600 K": [0.004, 0.04, 0.4, 3.7], "900 K": [0.0031, 0.031, 0.3, 2.8]}, "conductivity_over_relaxation_time_by_axis_1e18_per_ohm_m_s": {"best conducting": {"300 K": [0.011, 0.11, 1.1, 9.4], "600 K": [0.0075, 0.075, 0.74, 6.7], "900 K": [0.0053, 0.053, 0.53, 4.8]}, "second": {"300 K": [0.0038, 0.038, 0.38, 3.8], "600 K": [0.0033, 0.033, 0.33, 3.2], "900 K": [0.0028, 0.028, 0.28, 2.7]}, "third": {"300 K": [0.0017, 0.017, 0.16, 1.4], "600 K": [0.0012, 0.012, 0.12, 1.2], "900 K": [0.001, 0.01, 0.1, 0.97]}}, "fermi_level_below_the_valence_band_top_eV": {"300 K": [-0.16, -0.1, -0.04, 0.03], "600 K": [-0.38, -0.26, -0.14, -0.01], "900 K": [-0.61, -0.43, -0.25, -0.06]}, "conductivity_mass_in_electron_masses": {"300 K": [5.2, 5.2, 5.3, 5.8], "600 K": [7.0, 7.1, 7.1, 7.7], "900 K": [9.2, 9.2, 9.3, 9.9]}, "seebeck_mass_in_electron_masses": {"300 K": [6.3, 6.3, 6.3, 5.6], "600 K": [4.9, 4.9, 4.9, 4.6], "900 K": [4.1, 4.1, 4.1, 3.9]}, "highest_power_factor_over_relaxation_time_1e10_W_per_m_K2_s": {"300 K": 10, "600 K": 14, "900 K": 14}, "doping_at_that_power_factor_per_cm3": {"300 K": 6e+20, "600 K": 1e+21, "900 K": 1e+21}, "seebeck_coefficient_at_that_power_factor_microvolt_per_K": {"300 K": 179, "600 K": 194, "900 K": 223}, "gap_of_these_bands_eV": 6.4}, "structure": {"cell": {"a": 6.292, "b": 6.777, "c": 7.912, "beta": 126.18}, "sites": [["Y", "4e", 0.1887, 0.1522, 0.2816], ["P", "4e", 0.311, 0.6603, 0.1981], ["O", "4e", 0.1208, 0.6616, 0.6144], ["O", "4e", 0.1807, -0.0014, 0.7475], ["O", "4e", 0.3447, 0.5993, 0.028], ["O", "4e", 0.4054, 0.2085, 0.1178]], "relaxed_in": "r²SCAN", "starting_structure": "a calculated one from the Materials Cloud three-dimensional crystals database, as copied in the data set Massive Atomic Diversity"}, "ground_state": {"method": "r²SCAN", "program": "dft", "energy_above_hull_meV_per_atom": 38, "magnetic_order": "none"}, "notes_on_the_results": {"notes": ["The holes are so heavy that they may hop rather than move in bands, which the calculation assumes.", "The bands have a gap of 6.40 eV, against a gap of 6.40 eV without spin–orbit coupling.", "Within 0.3 eV of their top, the valence bands have maxima at the zone-boundary point k = (0.5, 0, 0) (one valley). Here k is in the reciprocal axes of the conventional cell. Valleys with a barrier of under 15 meV between them count as one.", "The highest power factor is sought among the dopings of 10¹⁷ to 10²¹ per cm³ that give the coefficient the carriers' own sign, and leave the Fermi level within 0.5 eV of the gap. At 600 and 900 K it is still rising at one of those limits.", "The remaining notes are on the crystal's structure and ground state.", "The crystal lies 38 meV per atom above another structure of this formula, a measured one (COD 1530427) in space group I4_1/amd."]}, "run_times": {"this_property": ["r²SCAN+SOC single point with band energies, 3 runs (24 atoms, 36 k-points): from 18 s (bands at 24 k-points) to 61 s (bands at 162 k-points) on 16 vCPUs (AMD EPYC), summing to 1.8 min.", "BoltzTraP2, band interpolation and Boltzmann transport (24 atoms, 22 bands, 200 irreducible k-points): 6 s on 4 vCPUs (Intel Xeon).", "BoltzTraP2, band interpolation and search for valleys (24 atoms, 22 bands, 200 irreducible k-points): 2 s on 4 vCPUs (Intel Xeon).", "Together these used 29 vCPU-minutes."]}}